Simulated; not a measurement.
{"formula": "Hg2CdS3", "space_group": "Cmc2_1", "property": "Pockels effect", "method": {"name": "r²SCAN perturbation theory for χ⁽²⁾, the Raman tensors and the Born charges, and r²SCAN+rVV10 finite displacements for the vibrations at Γ, in a clamped cell at 0 K and at low optical frequency", "program": "The DFT code, with our own scripts for combining those by Veithen, Gonze and Ghosez's formula", "known_error": "The error of these figures isn't known, since our tests against measurement counted no such run."}, "notes": ["The values leave out spin–orbit coupling."], "caution": "Some of these results are doubtful; see the notes after them.", "values": {"largest_r_pm_per_V": null, "largest_n3r_pm_per_V": null, "largest_n3r_over_the_permittivity_along_the_field_pm_per_V": null}, "structure": {"cell": {"a": 12.475, "b": 7.204, "c": 6.789}, "sites": [["Hg", "8b", 0.1667, 0.1674, 0], ["Cd", "4a", 0, 0.3338, 0.4987], ["S", "4a", 0, 0.3359, 0.1254], ["S", "8b", 0.1655, 0.1673, 0.6227]], "relaxed_in": "r²SCAN+rVV10", "starting_structure": "a calculated one from the Alexandria database"}, "ground_state": {"method": "r²SCAN+rVV10", "program": "dft", "energy_above_hull_meV_per_atom": 32, "magnetic_order": "none"}, "notes_on_the_results": {"notes": ["This run failed a check, so its figures are only in these notes, as calculated, and aren't given as values. In r²SCAN+rVV10 the least direct gap is only 0.41 eV, under our limit of 0.7 eV, below which a response of third order depends strongly on the gap, and may not be converged.", "The electrons' response keeps r²SCAN's own gap, which is about 0.5 eV on its k-mesh, though a mesh can miss the band edges. The cell is clamped, as above its acoustic resonances, so the part that a piezoelectric strain adds is left out.", "r in pm/V, with its electrons' and its ions' parts in brackets, and x, y and z along a, b and c: r₃₃ = +14.0 (+4.96, +9.03), r₂₃ = −4.24 (−1.35, −2.89), r₅₁ = −3.76 (−1.24, −2.52), r₄₂ = −3.59 (−1.36, −2.23), r₁₃ = −3.08 (−1.23, −1.85), and symmetry gives the rest.", "The largest coefficient for any polarisation of the light and direction of the field is 14.0 pm/V, for light polarised along c and a field along c. The clamped permittivity along that field is 16.3.", "Of that coefficient, taken as positive, the electrons give +4.96 pm/V and the ions +9.03. The ions' largest parts come from the vibrations at 189 cm⁻¹ (+5.55 pm/V, with its kinetic energy 83% on S), 51 cm⁻¹ (+1.87 pm/V, with 68% on Cd, 21% on Hg and 11% on S) and 39 cm⁻¹ (+1.21 pm/V, with 70% on Hg and 23% on Cd).", "The electrons' refractive index n at low frequency is 2.821 for light polarised along a, 2.827 along b and 2.816 along c. A field E changes the refractive index n by −n³rE/2.", "The product n³r reaches 312 pm/V, for about the same light and field as r.", "The ratio of n³r to the clamped permittivity along the field reaches 19.2 pm/V, for about the same light and field as r.", "The remaining notes are on the crystal's structure and ground state.", "In r²SCAN+rVV10, a gap as narrow as this crystal's is often half the real one, or less."]}, "run_times": {"this_property": ["r²SCAN DFPT Raman tensors and χ⁽²⁾ with their ground state (12 atoms, 4×4×4 k-mesh, 392-point k-mesh for the density and further k-points of its own for the field's response): 23 min on 16 vCPUs (AMD EPYC).", "r²SCAN+rVV10 finite-difference Γ-point phonons with their ground state (12 atoms, 120 k-points): 3.4 min on 16 vCPUs (AMD EPYC).", "r²SCAN DFPT permittivity and Born charges with their ground state (12 atoms, 120 k-points, further k-points of its own for the field's response): 2.3 min on 16 vCPUs (AMD EPYC).", "Together these used 7.5 vCPU-hours."]}}